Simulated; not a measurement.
{"formula": "LaPtAgAl2", "space_group": "P4/nmm", "property": "electron–phonon coupling and superconductivity", "method": {"name": "Harmonic phonons and their coupling to the electrons by linear response in r²SCAN, without spin–orbit coupling, and then the isotropic Eliashberg equations, with an assumed μ* of 0.13, the conventional value (arXiv:cond-mat/9604124), which we take at the phonons' root mean square energy", "program": "dft", "known_error": "In our tests on 39 superconductors it gave 0.3 to 5.5 times the measured transition temperature, and typically 1.3 times, on 20 its λ was typically 1.5 times the value inferred from experiment, and a few metals that hardly superconduct, or don't, got transitions of up to 12 K."}, "notes": ["The mesh of phonons stands for a supercell 12 Å wide. The electrons' smearing of 0.4 eV, with which the phonons were calculated, can hide a weak charge-density wave. For the sums over the Fermi surface, the phonons and their coupling were interpolated onto a much denser mesh.", "Spin–orbit coupling is left out, which may matter with Pt.", "Our own script gets the gap at 0 K, which is Δ and not 2Δ, from the isotropic transition by Mitrović's fit, the coherence length from that gap, and the penetration depth from λ and the plasma energy, as means over directions for a crystal without defects."], "caution": "Some of these results are doubtful; see the notes after them.", "structure": {"origin_choice": 2, "cell": {"a": 4.391, "c": 10.593}, "sites": [["La", "2c", 0.25, 0.25, 0.2602], ["Pt", "2c", 0.25, 0.25, 0.6248], ["Ag", "2a", 0.75, 0.25, 0], ["Al", "2b", 0.75, 0.25, 0.5], ["Al", "2c", 0.25, 0.25, 0.8585]], "relaxed_in": "r²SCAN", "starting_structure": "a guess, made by putting other elements into another crystal's structure, and relaxing or resizing it with learned potentials"}, "values": {"electron_phonon_coupling_lambda": 0.57, "lambda_by_the_element_that_moves": {"La": 0.14, "Pt": 0.18, "Ag": 0.11, "Al": 0.14}, "three_lowest_branches_share_of_lambda_percent": 33, "most_strongly_coupled_share_of_the_zone_that_gives_half_of_lambda_percent": 45, "superconducting_temperature_K": 1.4, "superconducting_temperature_at_other_mu_star_K": {"0.10": 2.1, "0.16": 0.82}, "superconducting_temperature_anisotropic_K": 1.4, "superconducting_temperature_by_mcmillans_formula_K": 1.6, "superconducting_temperature_by_allen_and_dynes_formula_K": 1.7, "superconducting_gap_meV": 0.21, "gap_spread_percent": 31, "london_penetration_depth_nm": 55, "coherence_length_nm": 330, "sommerfeld_coefficient_with_phonon_enhancement_mJ_per_K2_per_mol_of_formula_units": 11, "states_of_both_spins_at_fermi_level_per_eV_per_atom": 0.58, "plasma_energy_eV": 4.5, "root_mean_square_fermi_speed_1e6_m_per_s": 0.52, "coupling_weighted_logarithmic_mean_phonon_energy_meV": 10, "coupling_weighted_root_mean_square_phonon_energy_meV": 16, "lambda_times_mean_square_phonon_energy_meV2": 150, "phonon_energy_below_which_half_of_lambda_lies_meV": 9.9, "highest_phonon_energy_meV": 38}, "ground_state": {"method": "r²SCAN", "program": "dft", "energy_above_hull_meV_per_atom": 3, "magnetic_order": "none"}, "notes_on_the_results": {"notes": ["The density of states is averaged over much less than 0.1 eV, and a mean over that range differs from it.", "The anisotropic transition temperature is from equations that let the gap vary over the Fermi surface, and follow the density of states away from the Fermi level. At a quarter of that temperature, the middle 90% of the states at the Fermi level have gaps of 0.17 to 0.23 meV, a spread of 31% of their mean.", "With an eighth of the points on the mesh for the Fermi surface, λ comes out within 1%, and the transition within 0.1 K. The full mesh's density of states is within 3% of the converged one. The phonons' own mesh wasn't refined. At q = (0, 0, 0.5), q = (0.5, 0, 0.5) and q = (0.5, 0.5, 0.5) in the reciprocal axes of the cell that is given, where a distortion would double the primitive cell, the phonons are merely interpolated, so an instability there could be missed."]}, "run_times": {"this_property": ["r²SCAN single point, 2 runs (10 atoms): 5 s (64 k-points) and 22 s (432 k-points) on 4 vCPUs (Intel Xeon).", "r²SCAN relaxation (10 atoms, 196 k-points, 4 steps): 14 s on 16 vCPUs (Intel Xeon).", "r²SCAN DFPT electron–phonon coupling with its ground state, Boltzmann resistivity and Eliashberg equations (10 atoms, 216 k-points, 8-point q-mesh, 4,096-point fine k- and q-mesh): 29 min on 60 vCPUs (Intel Xeon).", "Together these used 29 vCPU-hours."]}}